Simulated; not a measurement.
{"material": "P2₁/m TaS₃(10-2) on I4/mcm Hf₂Si(101)", "family": "joints between two conductors", "design": {"substrate": "Hf2Si", "film": "TaS3", "fit": 1}, "method": "One abrupt interface between two stoichiometric slabs in vacuum, at 0 K, with the film strained to the substrate. Indices are on the axes of each space group's standard setting. Each crystal was relaxed beforehand in r²SCAN+rVV10 in VASP. The learned potential PET-MAD ranked its faces and endings, and with D3 chose the arrangement, and but for magnetic metals and some other magnets set the film's thinning and inner displacements and each slab's far face, which DFT holds as they are. r²SCAN+rVV10 in our DFT code (PAW, 480 eV, dipole correction) relaxed up to 6 Å on each side of the interface, and the same atoms of each slab alone, for up to three pairs of endings. The values are those of the pair with the highest work of separation less the cost of its two cuts, which is the potential's less what the bare slabs gain in DFT.", "check_against_measurements": {"summary": "The works were compared with published values for 30 pairs. The 6 pairs of solid elements, whose values rest on estimated surface energies, were 0.27 J/m² off (root mean square), but the 24 of a metal on a carbide, nitride or boride, mostly measured as liquid drops and then raised by 28% (the median by which the solid metals' calculated surface energies exceed their liquids' measured surface tensions), were 1.3 J/m² too high on average, and their differences hardly beat predicting none (1.15 against 1.26 J/m²). The work functions of 41 faces, nearly all of elements, were 0.31 eV off, and 0.11 eV too low on average. Works between other compounds, and the distance, are unchecked. About a fifth of the library was added after this comparison: most of its magnets, ordered alloys and semimetals, every crystal of over 24 atoms, and those with Pr, Nd or a noble gas.", "properties": {"work of separation": {"bar": "missed, with an error in a change of 1.18 J/m², against a bar of 0.45 and 1.44 for predicting no change", "least_change_taken_as_resolved": "1.45 J/m²"}, "contact potential": {"bar": "missed, with an error in a change of 0.41 eV, against a bar of 0.30 and 0.82 for predicting no change", "least_change_taken_as_resolved": "0.45 eV"}}}, "warnings": ["Nothing tests how far the two crystals would react in time, or whether this interface could be grown. Other faces, endings or oxygen contents can give very different values."], "caution": "Some of these results are doubtful; see the notes after them.", "substrate": {"formula": "Hf2Si", "space_group": "I4/mcm", "lattice_lengths_A": [6.538, 6.538, 5.157], "face": "(101)", "cells_in_the_ending": 1, "outer_planes_before_relaxing": "Hf, Si at 0.4 Å, Hf at 0.8 Å, Hf at 2.0 Å", "on_the_relaxed_bare_face": "each element's outermost atom lies at a depth of 0.0 Å for Hf and 0.2 Å for Si", "bare_work_function_eV": 3.5}, "film": {"formula": "TaS3", "space_group": "P2_1/m", "lattice_lengths_A": [9.538, 3.348, 14.719], "face": "(10-2)", "cells_in_the_ending": 1, "outer_planes_before_relaxing": "S, S at 0.7 Å, S₂ at 1.3 Å, Ta₂S₂ at 1.8 Å (the cut goes through a plane of S₂, and leaves it partly filled, with S)", "on_the_relaxed_bare_face": "each element's outermost atom lies at a depth of 0.0 Å for S and 1.7 Å for Ta", "note": "The lattice lengths are the unstrained crystal's, and the bare levels the strained film's.", "bare_work_function_eV": 4.74}, "fit": "2 cells of TaS₃(10-2) on 5 of Hf₂Si(101), with [010] along [010], in 136.1 Å² and 186 atoms; the film is strained by +2.5% and −2.4% in the plane and +0.4% along its normal", "values": {"work_of_separation_J_per_m2": 2.31, "shortest_distance_across_A": 2.18, "contact_potential_eV": 1.24}, "standard_errors": {}, "definitions": {"work_of_separation_J_per_m2": "The energy to part the interface into two relaxed slabs, with the film still strained.", "shortest_distance_across_A": "The shortest distance between an atom of the substrate and one of the film.", "contact_potential_eV": "The film's work function less the substrate's, on the bare faces that join."}, "search": ["the learned potential PET-MAD, with D3's dispersion, relaxed 32 placings of 2 pairs of endings, and has a work of separation of 2.39 J/m² for this one", "Hf₂Si ends, before relaxing and in one cell of its face, in Hf, Si at 0.4 Å, Hf at 0.8 Å, Hf at 2.0 Å", "TaS₃ ends, before relaxing and in one cell of its face, in S, S at 0.7 Å, S₂ at 1.3 Å, Ta₂S₂ at 1.8 Å (the cut goes through a plane of S₂, and leaves it partly filled, with S)"], "other_endings": ["in the same DFT with TaS₃ ending in S, S₂ at 1.5 Å, TaS at 1.7 Å (the cut goes through a plane of Ta₂S₂, and leaves it partly filled, with S), which ranks 0.80 J/m² behind: contact potential +1.76 eV and work of separation 1.57 J/m², with a bare work function of 5.26 eV for TaS₃ and S–Si nearest across (its joined cell's furthest atom, of S, moved 2.96 Å; less sure, for a rearranged joined cell and the start of a reaction or of mixing)"], "bonding": "shortest distance across 2.18 Å (S–Si, the film's atom first); contacts within 1.17 times their covalent radii and 0.7 Å of both atoms' shortest: S–Si 2.9 per nm² at 2.18–2.46 Å, S–Hf 22.8 per nm² at 2.43–3.16 Å, Ta–Hf 2.2 per nm² at 2.89–3.08 Å, Ta–Si 0.7 per nm² at 2.93 Å", "structure": {"cell_A": [[-4.037, 5.142, 0.0], [-18.392, -10.284, 0.0], [0.0, 0.0, 38.4]], "symbols": "Hf Si Hf Hf Si Hf Hf Si Hf Hf Si Hf Hf Si Hf Hf Si Hf Hf Si Hf Hf Si Hf Hf Si Hf Hf Si Hf Hf Si Hf Hf Si Hf Hf Si Hf Hf Si Hf Hf Si Hf Hf Si Hf Hf Si Hf Hf Si Hf Hf Si Hf Hf Si Hf Hf Si Hf Hf Si Hf Hf Si Hf Hf Si Hf Hf Si Hf Hf Si Hf Hf Si Hf Hf Si Hf Hf Si Hf Hf Si Hf S S S S S Ta Ta S S S Ta S S Ta S S S Ta Ta S S S S S S S S S S Ta Ta S S S Ta S S Ta S S S Ta Ta S S S S S S S S S S Ta Ta S S S Ta S S Ta S S S Ta Ta S S S S S S S S S S Ta Ta S S S Ta S S Ta S S S Ta Ta S S S S S", "substrate_atoms": 90, "positions_from_the_learned_potential_A": [[-12.86, -0.44, 6.68], [-16.73, -4.91, 6.82], [-15.45, -2.51, 7.38], [-12.86, -3.09, 8.53], [-11.47, -0.7, 8.97], [-15.37, -5.07, 9.31], [-15.39, -2.46, 10.6], [-12.74, -1.69, 10.97], [-12.62, -4.45, 11.37], [-15.37, -5.07, 12.66], [-14.01, -2.67, 13.02], [-11.36, -1.93, 13.4], [-12.68, -4.4, 14.65], [-15.3, -3.71, 15.18], [-13.83, -1.41, 15.5], [-11.09, -2.07, 16.82], [-16.56, -4.83, 16.99], [-13.95, -4.08, 17.61], [-7.57, -0.44, 6.68], [-11.44, -4.91, 6.82], [-10.16, -2.51, 7.38], [-7.57, -3.09, 8.53], [-6.18, -0.7, 8.97], [-10.07, -5.07, 9.31], [-10.1, -2.46, 10.6], [-7.45, -1.69, 10.97], [-11.36, 0.69, 11.37], [-10.1, -5.09, 12.64], [-8.72, -2.69, 12.92], [-6.06, -1.89, 13.34], [-11.4, 0.73, 14.53], [-9.98, -3.77, 15.02], [-8.61, -1.25, 15.17], [-6.03, -1.92, 16.58], [-11.37, -4.93, 16.79], [-8.56, -4.21, 17.41], [-2.28, -0.44, 6.68], [-10.19, 0.24, 6.82], [-4.86, -2.51, 7.38], [-6.31, 2.05, 8.53], [-4.92, 4.44, 8.97], [-8.82, 0.08, 9.31], [-4.8, -2.46, 10.6], [-6.19, 3.45, 10.97], [-6.07, 0.69, 11.37], [-8.84, 0.1, 12.56], [-7.44, 2.49, 12.99], [-4.81, 3.26, 13.38], [-6.06, 0.72, 14.63], [-8.71, 1.47, 14.95], [-3.32, -1.26, 15.41], [-4.76, 3.26, 16.7], [-10.08, 0.4, 16.72], [-7.41, 0.94, 17.34], [-19.41, -5.58, 6.68], [-4.89, 0.24, 6.82], [-3.61, 2.63, 7.38], [-19.41, -8.23, 8.53], [-18.02, -5.84, 8.97], [-3.52, 0.08, 9.31], [-3.55, 2.68, 10.6], [-19.29, -6.83, 10.97], [-0.77, 0.69, 11.37], [-3.53, 0.1, 12.62], [-2.15, 2.47, 13.01], [-17.9, -7.07, 13.38], [-0.78, 0.71, 14.71], [-3.39, 1.51, 15.05], [-20.43, -6.41, 15.41], [-17.78, -7.14, 16.64], [-4.68, 0.56, 16.96], [-2.11, 1.22, 17.63], [-14.12, -5.58, 6.68], [-17.99, -10.05, 6.82], [-16.71, -7.65, 7.38], [-18.15, -3.09, 8.53], [-12.73, -5.84, 8.97], [-20.66, -5.07, 9.31], [-16.65, -7.61, 10.6], [-14.0, -6.83, 10.97], [-17.91, -4.45, 11.37], [-20.67, -5.07, 12.61], [-15.24, -7.83, 13.02], [-16.64, -1.92, 13.43], [-17.9, -4.48, 14.64], [-16.46, -8.84, 15.0], [-15.04, -6.5, 15.44], [-16.67, -2.14, 17.08], [-17.79, -9.77, 17.04], [-19.19, -4.14, 17.44], [-7.7, 0.61, 31.72], [-6.13, 1.84, 31.13], [-11.59, -2.47, 31.22], [-14.13, -4.45, 30.51], [-10.34, 0.61, 29.86], [-8.29, 2.22, 29.91], [-13.65, -1.99, 30.12], [-1.91, 0.99, 29.96], [-18.3, -7.72, 28.54], [-13.57, -4.0, 28.58], [-9.93, -1.15, 28.13], [-7.75, 0.57, 28.15], [-6.69, 3.48, 28.31], [-2.4, 2.69, 28.29], [-17.16, -4.74, 28.13], [-12.43, -1.04, 28.12], [-10.5, 0.49, 26.43], [-16.97, -6.67, 26.55], [-6.14, 1.83, 26.56], [-4.1, 3.44, 26.6], [-16.5, -4.23, 26.23], [-19.33, -6.44, 25.9], [-8.32, 2.19, 25.38], [-13.09, -3.63, 25.15], [-6.77, 3.42, 24.72], [-11.54, -2.4, 24.49], [-16.76, -6.54, 24.02], [-19.55, -8.73, 23.47], [-15.71, -3.61, 22.98], [-13.69, -2.02, 23.3], [-19.06, -6.26, 23.3], [-9.09, -0.51, 23.54], [-7.21, 0.85, 21.36], [-18.74, -8.12, 21.65], [-15.15, -5.24, 21.14], [-13.07, -3.62, 21.45], [-11.96, -0.66, 22.04], [-9.67, 1.05, 21.85], [-5.79, 3.53, 21.39], [-17.62, -5.11, 21.1], [-15.56, -3.4, 19.44], [-5.47, 2.04, 19.46], [-11.58, -2.1, 20.16], [-9.52, -0.79, 20.22], [-4.42, 4.8, 18.81], [-6.98, 3.32, 18.03], [-13.12, -1.52, 18.28], [-9.5, 1.56, 18.41], [-5.68, -1.97, 31.72], [-4.11, -0.73, 31.13], [-9.58, -5.04, 31.22], [-16.15, -1.88, 30.51], [-8.32, -1.96, 29.86], [-6.28, -0.35, 29.91], [-11.63, -4.56, 30.12], [-3.93, 3.56, 29.96], [-20.32, -5.15, 28.54], [-15.58, -1.43, 28.58], [-7.91, -3.72, 28.13], [-5.73, -2.0, 28.15], [-4.67, 0.91, 28.31], [-0.38, 0.12, 28.29], [-15.14, -7.31, 28.13], [-10.41, -3.61, 28.12], [-8.48, -2.09, 26.43], [-18.99, -4.1, 26.55], [-4.12, -0.74, 26.56], [-2.08, 0.87, 26.6], [-14.48, -6.8, 26.23], [-17.31, -9.02, 25.9], [-6.3, -0.38, 25.38], [-15.11, -1.06, 25.15], [-4.75, 0.85, 24.72], [-9.52, -4.97, 24.49], [-18.78, -3.96, 24.02], [-21.54, -6.15, 23.55], [-13.7, -6.16, 22.95], [-11.67, -4.58, 23.3], [-17.04, -8.84, 23.3], [-7.1, -3.09, 23.52], [-5.17, -1.65, 21.7], [-20.83, -5.6, 21.68], [-17.14, -2.66, 21.18], [-11.08, -6.18, 21.46], [-10.05, -3.27, 21.85], [-7.75, -1.51, 21.82], [-3.13, 1.52, 20.07], [-15.61, -7.71, 21.09], [-13.68, -6.12, 19.24], [-3.49, -0.81, 20.15], [-9.29, -5.06, 20.23], [-7.52, -3.37, 20.25], [-19.73, -6.65, 18.04], [-5.74, -0.36, 18.82], [-10.83, -3.91, 18.69], [-8.38, -1.7, 17.62]], "relaxed_positions_A": [[-12.86, -0.44, 6.68], [-16.73, -4.91, 6.82], [-15.45, -2.51, 7.38], [-12.86, -3.09, 8.53], [-11.47, -0.7, 8.97], [-15.37, -5.07, 9.31], [-15.39, -2.46, 10.6], [-12.74, -1.69, 10.97], [-12.62, -4.45, 11.37], [-15.37, -5.08, 12.67], [-14.03, -2.67, 13.02], [-11.38, -1.94, 13.4], [-12.72, -4.41, 14.65], [-15.33, -3.71, 15.15], [-13.87, -1.4, 15.49], [-11.18, -2.07, 16.76], [-16.58, -4.85, 17.0], [-14.02, -4.07, 17.64], [-7.57, -0.44, 6.68], [-11.44, -4.91, 6.82], [-10.16, -2.51, 7.38], [-7.57, -3.09, 8.53], [-6.18, -0.7, 8.97], [-10.07, -5.07, 9.31], [-10.1, -2.46, 10.6], [-7.45, -1.69, 10.97], [-11.36, 0.69, 11.37], [-10.1, -5.09, 12.65], [-8.73, -2.69, 12.95], [-6.09, -1.9, 13.36], [-11.42, 0.72, 14.59], [-10.01, -3.77, 15.04], [-8.59, -1.27, 15.24], [-6.03, -1.92, 16.7], [-11.45, -4.95, 16.82], [-8.58, -4.26, 17.45], [-2.28, -0.44, 6.68], [-10.19, 0.24, 6.82], [-4.86, -2.51, 7.38], [-6.31, 2.05, 8.53], [-4.92, 4.44, 8.97], [-8.82, 0.08, 9.31], [-4.8, -2.46, 10.6], [-6.19, 3.45, 10.97], [-6.07, 0.69, 11.37], [-8.84, 0.08, 12.61], [-7.46, 2.48, 12.99], [-4.82, 3.24, 13.37], [-6.08, 0.72, 14.63], [-8.74, 1.47, 14.99], [-3.31, -1.28, 15.4], [-4.76, 3.22, 16.66], [-10.1, 0.35, 16.82], [-7.38, 0.99, 17.37], [-19.41, -5.58, 6.68], [-4.89, 0.24, 6.82], [-3.61, 2.63, 7.38], [-19.41, -8.23, 8.53], [-18.02, -5.84, 8.97], [-3.52, 0.08, 9.31], [-3.55, 2.68, 10.6], [-19.29, -6.83, 10.97], [-0.77, 0.69, 11.37], [-3.53, 0.09, 12.63], [-2.16, 2.46, 13.0], [-17.91, -7.08, 13.38], [-0.76, 0.7, 14.68], [-3.38, 1.49, 15.03], [-20.37, -6.43, 15.4], [-17.74, -7.19, 16.69], [-4.67, 0.54, 16.91], [-2.12, 1.13, 17.68], [-14.12, -5.58, 6.68], [-17.99, -10.05, 6.82], [-16.71, -7.65, 7.38], [-18.15, -3.09, 8.53], [-12.73, -5.84, 8.97], [-20.66, -5.07, 9.31], [-16.65, -7.61, 10.6], [-14.0, -6.83, 10.97], [-17.91, -4.45, 11.37], [-20.67, -5.09, 12.62], [-15.26, -7.84, 13.01], [-16.67, -1.93, 13.43], [-17.93, -4.49, 14.65], [-16.48, -8.87, 15.0], [-15.08, -6.49, 15.39], [-16.73, -2.15, 17.02], [-17.76, -9.84, 17.01], [-19.19, -4.2, 17.48], [-7.81, 0.5, 31.83], [-6.24, 1.74, 31.23], [-11.71, -2.57, 31.33], [-14.24, -4.55, 30.61], [-10.45, 0.5, 29.96], [-8.41, 2.11, 30.01], [-13.76, -2.1, 30.22], [-2.03, 0.89, 30.07], [-18.41, -7.82, 28.64], [-13.68, -4.11, 28.69], [-10.04, -1.26, 28.23], [-7.86, 0.46, 28.25], [-6.8, 3.37, 28.41], [-2.51, 2.58, 28.39], [-17.27, -4.85, 28.23], [-12.54, -1.14, 28.22], [-10.61, 0.38, 26.54], [-17.08, -6.78, 26.65], [-6.25, 1.73, 26.66], [-4.21, 3.33, 26.7], [-16.61, -4.33, 26.33], [-19.44, -6.55, 26.0], [-8.43, 2.09, 25.48], [-13.2, -3.73, 25.26], [-6.88, 3.31, 24.82], [-11.65, -2.51, 24.59], [-16.86, -6.64, 24.13], [-19.67, -8.84, 23.53], [-15.81, -3.72, 23.11], [-13.8, -2.13, 23.42], [-19.17, -6.37, 23.41], [-9.55, -0.87, 23.75], [-7.53, 0.57, 21.93], [-18.83, -8.21, 21.76], [-15.24, -5.34, 21.27], [-13.17, -3.69, 21.54], [-12.14, -0.77, 22.07], [-9.94, 0.83, 22.08], [-5.89, 3.2, 21.38], [-17.73, -5.23, 21.26], [-15.62, -3.55, 19.62], [-5.27, 2.14, 19.29], [-11.72, -2.13, 20.13], [-9.67, -0.87, 20.3], [-4.33, 4.69, 18.83], [-6.94, 3.42, 17.98], [-13.25, -1.6, 18.24], [-9.46, 1.54, 18.53], [-5.79, -2.07, 31.83], [-4.22, -0.83, 31.23], [-9.69, -5.14, 31.33], [-16.26, -1.98, 30.61], [-8.43, -2.07, 29.96], [-6.39, -0.46, 30.01], [-11.74, -4.67, 30.22], [-4.04, 3.46, 30.07], [-20.43, -5.25, 28.64], [-15.69, -1.54, 28.69], [-8.02, -3.83, 28.23], [-5.84, -2.11, 28.25], [-4.78, 0.8, 28.41], [-0.49, 0.01, 28.39], [-15.25, -7.42, 28.23], [-10.52, -3.71, 28.22], [-8.59, -2.19, 26.54], [-19.1, -4.21, 26.65], [-4.23, -0.84, 26.66], [-2.19, 0.76, 26.7], [-14.6, -6.9, 26.33], [-17.42, -9.12, 26.0], [-6.42, -0.48, 25.48], [-15.22, -1.16, 25.26], [-4.86, 0.74, 24.82], [-9.63, -5.08, 24.59], [-18.88, -4.06, 24.13], [-21.67, -6.27, 23.64], [-13.77, -6.26, 23.05], [-11.77, -4.67, 23.39], [-17.14, -8.95, 23.42], [-7.34, -3.26, 23.74], [-5.31, -1.87, 21.75], [-20.95, -5.71, 21.79], [-17.22, -2.78, 21.29], [-11.16, -6.28, 21.56], [-10.21, -3.36, 21.86], [-8.05, -1.75, 22.05], [-3.07, 1.26, 20.16], [-15.7, -7.82, 21.18], [-13.8, -6.26, 19.26], [-3.59, -1.06, 20.15], [-9.41, -5.12, 20.21], [-7.61, -3.48, 20.35], [-19.72, -6.73, 18.03], [-5.81, -0.23, 18.95], [-10.87, -3.9, 18.68], [-8.35, -1.75, 17.71]], "largest_force_eV_per_A": 0.108}, "notes_on_the_results": {"warnings": ["The joined cell has rearranged, moving an atom of S in TaS₃ by 4.0 Å, and another search could end elsewhere.", "The crystals have begun to react or mix, and the values include that. These atoms have lost at least half of their shortest bonds to their own crystal, and are bonded to the other: 3 S of TaS₃ (from S to Si) and 4 S of TaS₃ (from S to Hf).", "In the joined cell, through much of the slab of TaS₃, some distances between neighbours have changed by about 0.4 Å beyond any strain, so it may no longer have the structure that is named."]}, "run_times": ["structure search with the learned potential PET-MAD and D3 (186 atoms): 684 s on 16 vCPUs (AMD EPYC).", "r²SCAN+rVV10 relaxation of a slab in our DFT code, 6 runs (90 to 186 atoms): 169 to 3,861 s each on 16 vCPUs (AMD EPYC).", "r²SCAN+rVV10 single point of a slab in our DFT code, 2 runs (186 atoms): 250 to 440 s each on 60 vCPUs (Intel Xeon).", "r²SCAN+rVV10 single point of a slab in our DFT code, 3 runs (90 to 96 atoms): 78 to 180 s each on 16 vCPUs (AMD EPYC)."]}